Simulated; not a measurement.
{"fragment": "Si2H6", "formula": "Si2H6", "covered_by": "acac*, 3 in the cell, or 1.8 a nm²", "abbreviations": {"acac": "acetylacetonate, C5H7O2"}, "face": "Mo(321)", "about": "Part of a network of reactions for the thermal atomic layer deposition of Mo on itself. The slab was cut from the crystal at rev-vdW-DF2's lattice (a = 3.149 Å), and is 8.2 Å thick, with its lowest 45% of atoms held. It has narrow (110) terraces, between close-packed steps. In rev-vdW-DF2's tests of this slab with Cl, CO and an adatom, a finer k-mesh than the energies' moved an energy of adsorption by up to 0.02 eV (0.9%), a wider cell (where the site was the same) by 0.010 eV (0.5%), and more held layers by 0.007 eV (0.4%), where the percentages are of those energies' mean size.", "method": "Plane-wave PAW DFT in our DFT code. rev-vdW-DF2 made the structures and vibrations, from starts that learned potentials proposed, and r²SCAN+rVV10, optB88-vdW and RPBE are single points on those structures. optB88-vdW is close kin to rev-vdW-DF2, so their agreement shows little. RPBE has no dispersion, so it binds large fragments too weakly, to the slab and to each other. A star marks what is adsorbed. Energies are electronic, with no zero-point energy unless they say so. PET-MAD ran with D3 dispersion. The slab is Mo99, with its lowest 45 atoms held, in a cell of 1.67 nm² by 27.5 Å, with a dipole correction. Its k-mesh is 2×2 shifted for structures and 2×2 shifted for energies, which are extrapolated from a Gaussian smearing of 0.2 eV. Each energy had a search for lower electronic states. rev-vdW-DF2's also tested for a magnet, and the other methods have spin only where it found one. In a bond or a structure the slab's atoms are marked (s) and the layer's (l), and z is from the slab's highest atom under the layer alone. Atoms count as bonded within 1.22 times the sum of their covalent radii plus 0.1 Å, and hollows of different stacking aren't told apart. Wavenumbers are with the slab held still, so by the reduced mass the stretch of a bond to one of its atoms is too low, by up to about half where that atom is much the lighter. The layer is held still too, so the stretch of a heavy atom's bond to one of its light atoms can be several times too low. The layer's copies are spectators, and whatever the equation names is added to them. Every structure has that same count, which stay whole on the slab but are arranged anew, and its energy is taken against the layer alone, as its own search arranged it, which needn't be the lowest way. What is added can squeeze the spectators into the rest of a small cell, which can cost more than on a wide face at this coverage. Only a metal atom that is added, bare or in a complex, may bond to spectators, and not if one of its ligands is their like. Any other bond to one counts as another species, and so as another step. Whether such a layer would form, or last at a process's temperature, isn't tested here.", "the_layer_alone_in_rev-vdW-DF2": {"copies_by_their_bonds": {"C to 1 Mo; C to 2 Mo (×2); O to 2 Mo (×2)": 2, "O to 2 Mo (×2)": 1}}, "known_errors": ["Against 9 binding energies of H, O and small molecules on Ru, Rh and Ir, derived from measurements, the mean absolute error was 0.33 eV (29% of the mean size) in rev-vdW-DF2, 0.49 (43%) in r²SCAN+rVV10, 0.33 (29%) in optB88-vdW and 0.29 (25%) in RPBE. In rev-vdW-DF2, all of them were too strong. RPBE's error is mostly that of NH₃ and two alkanes, which it binds too weakly or not at all. In rev-vdW-DF2, 7 differences between them of over 0.2 eV (0.61 on average) were 25% off, and 100% had the right sign. So rev-vdW-DF2 missed our pass mark (0.2 eV and 25%, with differences under 50% off and 85% right in sign). Trends between faces are barely tested. No measured case had a halogen, a precursor or a large ligand, or was on Mo or a compound.", "That check is of clean faces. Among spectators only two values were checked, water's binding among O on Ru and CO's barrier to burning among O on Rh (with 0.44 of a layer, against the measured 0.5), and the mean absolute error was 0.18 eV (20% of the mean size) in rev-vdW-DF2, 0.33 (37%) in r²SCAN+rVV10, 0.18 (21%) in optB88-vdW and 0.27 (30%) in RPBE. These are too few for a pass.", "A lower arrangement may exist. A fragment that is no step's reactant has seldom had such a start.", "Of 161 random states and tops on covered faces, a search twice as long from another seed found one lower by over 0.1 eV for 29 (18%), by 1.12 eV at most, and only a higher one for 25. It found one for 1 of the 2 that had none.", "In 14 random cases with no spin in the narrower cells, VASP's r²SCAN+rVV10 gave the saddles' heights over their two ends within 0.008 eV of this program's on average (1.0% of their mean size), and 0.04 eV at worst."], "search": "The learned potential PET-MAD relaxed 56 starts, and then 32 changes to the lowest. The starts brought the free molecule down onto the layer or into a hole in it, or took its poses from the clean face, so a lower form may lie behind a barrier. Some were set aside, as it broke up (40 starts). Another learned potential relaxed the lowest again. DFT relaxed 4 of the proposed structures.", "reaction": "Si2H6(g) → Si2H6*", "its_energy_eV": {"covered": {"rev-vdW-DF2": -0.4, "r²SCAN+rVV10": -0.41, "optB88-vdW": -0.53, "RPBE": 0.26, "range": "0.79 eV, 198% of their mean size (0.13 eV without RPBE)", "signs": "differ, but only by RPBE's"}, "clean": {"rev-vdW-DF2": -2.76, "r²SCAN+rVV10": -3.17, "optB88-vdW": -2.53, "RPBE": -1.87}}, "entrance": "PET-MAD pressed the molecule through the layer onto the slab and lifted it off in several ways, and DFT relaxed only the highest point of the lowest one or two, with the height of its centre held and springs that keep its bonds from stretching far, which can raise it. A point whose layer then moved by over 0.8 Å is passed over, so the easiest way in may be lower. It lay 6.4 Å from the slab, and at -0.13 eV against the free molecule in rev-vdW-DF2. So no clear barrier over the gas was seen, but the potential may hide one further in.", "in_rev-vdW-DF2": {"bonded": "it lies clear of the slab", "bonded_on_the_clean_face": "Si to 3 Mo; H to 1 Mo (×2); Si to 1 Mo; H to 2 Mo", "bonds_to_the_slab_Å": "none, and the nearest contact is 3.75 Å", "own_bonds_Å": {"Si1–H2": 1.49, "Si1–H3": 1.49, "Si1–H4": 1.5, "Si1–Si5": 2.34, "Si5–H6": 1.5, "Si5–H7": 1.5, "Si5–H8": 1.49}, "bader_charge_e": 0.01, "bader_charges_e": {"Si1": 1.98, "H2": -0.64, "H3": -0.64, "H4": -0.66, "Si5": 1.91, "H6": -0.65, "H7": -0.65, "H8": -0.64}, "work_function_eV": {"the_layer_alone": 3.55, "with_it": 3.67}, "wavenumbers_cm-1": "45 46 55 63 79 157 200 371 388 425 610 613 813 888 903 916 921 928 2130 2138 2139 2163 2176 2179", "to_the_nearest_spectators_Å": ["H8–H(l) 2.17", "Si5–O(l) 3.49", "Si5–C(l) 4.11"], "structure_Å": "Si1 0.00 0.00 4.65; H2 0.66 1.09 3.88; H3 0.50 -1.33 4.19; H4 0.37 0.15 6.10; Si5 -2.34 0.10 4.50; H6 -2.85 1.31 5.21; H7 -2.93 -1.10 5.17; H8 -2.83 0.14 3.10; H(l) -3.08 1.66 1.56; O(l) -1.25 -1.42 1.55; C(l) -5.37 -2.48 3.46"}, "notes": ["Some of the clean face's values are from a cell of another width.", "Si2H6* is bound differently on the clean face (Si to 3 Mo; H to 1 Mo (×2); Si to 1 Mo; H to 2 Mo), so the two faces' values are of unlike states."], "doubts": ["Some of these results are doubtful; see the notes after them."], "notes_on_the_results": {"doubts": ["In rev-vdW-DF2 3 of 4 starts of Si2H6* didn't stay as they were. The lowest of those became SiH2SiH2* + 2 H*, 3.64 eV below the given state, which may be short-lived.", "On PET-MAD 40 of 56 starts of Si2H6* broke up, so it may split where it reaches the slab, as most of those starts put it in a ready hole in the layer. Its state is only the lowest that stayed whole.", "In rev-vdW-DF2 2 of 3 starts of Si2H6* on the clean face didn't stay as they were. The lowest of those became 2 SiH* + 4 H*, 3.87 eV below the given state, which may be short-lived.", "On PET-MAD 40 of 40 starts of Si2H6* on the clean face broke up, so it may split as it lands. Its state is only the lowest that stayed whole."]}, "run_times": ["a search for a fragment's layers with the learned potential PET-MAD (225 atoms): 10,186 s on 16 vCPUs (AMD EPYC).", "anneals by molecular dynamics, and relaxations with a learned potential, and not DFT (141 atoms): 88 s on one shared H100.", "relaxations with a learned potential, and not DFT, 2 runs (141 to 149 atoms): 2 to 3 s each on one shared H100.", "rev-vdW-DF2 relaxation of a slab in our DFT code, 8 runs (141 to 149 atoms): 270 to 2,230 s each on 16 vCPUs (AMD EPYC, Intel Xeon).", "rev-vdW-DF2 single point on a slab in our DFT code, with a search for lower electronic states, 6 runs (141 to 149 atoms): 96 to 1,452 s each on 16 vCPUs (AMD EPYC, Intel Xeon).", "a search for a fragment's poses with the learned potential PET-MAD (107 atoms): 509 s on 16 vCPUs (AMD EPYC).", "a search for a fragment's poses among spectators with the learned potential PET-MAD (149 atoms): 1,199 s on 16 vCPUs (AMD EPYC).", "r²SCAN+rVV10 single point on a slab in our DFT code, with a search for lower electronic states, 4 runs (141 to 149 atoms): 299 to 766 s each on 16 vCPUs (AMD EPYC, Intel Xeon).", "optB88-vdW single point on a slab in our DFT code, with a search for lower electronic states, 4 runs (141 to 149 atoms): 87 to 267 s each on 16 vCPUs (AMD EPYC).", "RPBE single point on a slab in our DFT code, with a search for lower electronic states, 4 runs (141 to 149 atoms): 60 to 87 s each on 16 vCPUs (AMD EPYC).", "rev-vdW-DF2 relaxation with a molecule's height held in our DFT code, with the learned potential PET-MAD choosing the steps, 2 runs (149 atoms): 177 to 210 s each on 16 vCPUs (AMD EPYC).", "rev-vdW-DF2 force constants of an adsorbate by finite differences in our DFT code, 2 runs (149 atoms): 1,335 to 1,932 s each on 16 vCPUs (Intel Xeon)."]}